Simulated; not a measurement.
{"formula": "Al2O3", "space_group": "Pbcn", "property": "point defect", "of": {"defect": "S on O's site", "site": ["O", "8d", 0.1541, 0.393, 0.3981]}, "method": {"name": "HSE06 supercell at one k-point, with the atoms held where r²SCAN left them after a search in PBEsol, and corrected for its size", "program": "VASP 6.6.1, with our DFT code for the band gap and the permittivities, and pydefect 0.10.1 for the correction", "known_error": "This sort of defect wasn't checked systematically, but donors' levels deeper than 0.1 eV were 0.3 eV from measured ones on average, and anion vacancies' 0.5 eV."}, "notes": ["No charge more positive than +4 was calculated, though it may reach one, so a level may be missing. An electron that might trap itself beside it wasn't sought. Only the nearest neighbours are listed, so longer bonds may be left out.", "The remaining notes are on the crystal's structure and ground state.", "The gap in r²SCAN is typically 20 to 30% too narrow, by our tests."], "caution": "Some of these results are doubtful; see the notes after them.", "structure": {"cell": {"a": 7.018, "b": 4.798, "c": 4.939}, "sites": [["Al", "8d", 0.1093, 0.2479, 0.031], ["O", "4c", 0, 0.9501, 0.25], ["O", "8d", 0.1541, 0.393, 0.3981]], "relaxed_in": "r²SCAN", "starting_structure": "a calculated one from the Materials Project"}, "values": {"host_band_gap_eV": 7.49, "stable_charges": [4, 2, 0], "further_charges_may_be_stable": true, "transition_levels": [{"charges": "+4/+2", "above_valence_band_eV": 1.14, "below_conduction_band_eV": 6.35}, {"charges": "+2/0", "above_valence_band_eV": 1.92, "below_conduction_band_eV": 5.57}]}, "ground_state": {"method": "r²SCAN", "program": "our DFT code", "energy_above_hull_meV_per_atom": 101, "magnetic_order": "none"}, "notes_on_the_results": {"notes": ["Charges from +4 to −2 were calculated, in a supercell of 80 atoms whose images lie 9.6 Å apart. There, at one mean-value k-point, away from Γ, VASP relaxed 24 defect structures with PBEsol, and then, with r²SCAN, the best at each charge that the defect held. A relaxation stops, often at its first step in the second functional, once it is predicted to gain under 4 meV more in the first or 8 meV in the second, and that gain is counted. One that runs out of steps may have up to 50 meV left. The size correction (after Kumagai and Oba) uses a static permittivity of 9.9 to 13.8 by axis. Of two sites it is on the one that is lowest at a charge of 0, by 0.86 eV in PBEsol. Its other charges were started only there, and on another site its levels may differ.", "VASP then ran HSE06 on five of the defect's structures and on the perfect cell, with the atoms held. Those are the states that were stable in r²SCAN or might become so, and the hybrid hasn't tested any other charge. The valence-band top is the perfect cell's highest level, moved by r²SCAN's step from its k-point to the true top, and the gap of 7.5 eV is HSE06's by our DFT code.", "As the Fermi level rises through the gap, the defect's charge goes from +4 to +2, then 0. (+4/+2) lies 1.14 eV above the valence-band top and 6.35 eV below the conduction-band bottom. It takes more than one electron at once (negative U), and there the charge +3 lies 0.97 eV higher. (+2/0) lies 1.92 eV above the valence-band top and 5.57 eV below the conduction-band bottom. It takes more than one electron at once, but there the charge +1 lies 0.10 eV higher, so near that a negative U isn't shown. No negative state was found to be stable in the gap.", "Counting from the valence-band top, the study from r²SCAN's energies, in the same gap, has (+4/+2) at 1.11 eV; (+2/+1) at 1.87 eV; (+1/0) at 2.05 eV.", "At a charge of 0, it has 4 Al at 2.11 to 2.21 Å, where O had 4 Al at 1.87 to 2.01 Å. At a charge of +2, it has 1 O at 1.74 Å and 1 Al at 2.07 Å, where O had 4 Al at 1.87 to 2.01 Å (of which 3 Al are now 2.22 to 2.73 Å away), and lies 0.5 Å off the site. At a charge of +4, it has 2 O at 1.60 to 1.68 Å, where O had 4 Al at 1.87 to 2.01 Å (of which 4 Al are now 2.22 to 3.30 Å away), and lies 1.2 Å off the site, and one Al atom has moved 1.1 Å away from the defect's site.", "At a charge of +4, HSE06 leaves a force of 0.8 eV/Å, net of any in the perfect cell, on an atom, so that state might gain up to some tenths of an eV by relaxing.", "In the study in r²SCAN, the last hole at a charge of +4 is bound hardly more deeply, if at all, than one that traps itself in the perfect crystal, which gains 1.03 eV with its self-interaction avoided. So it may belong or pass to the host, and that charge may not be stable. HSE06 often makes so wide a gap too narrow, by a few tenths of an eV or, in the widest, by over 2 eV, so levels may lie further from one edge or both than is given, and one just inside the true gap may be missed.", "The remaining notes are on the crystal's structure and ground state.", "The crystal lies 101 meV per atom above another structure of this formula, a measured one (COD 2300448) in space group R-3c."]}, "run_times": {"this_property": ["Our DFT code, r²SCAN single point (20 atoms, 72 k-points): 9 s on 4 vCPUs (Intel Xeon Platinum 8375C).", "Our DFT code, HSE06 single point (20 atoms, 32 k-points): 9 s on 16 vCPUs (AMD EPYC).", "Our DFT code, r²SCAN single point with band energies (20 atoms, 96 k-points, bands at 4 k-points): 6 s on 16 vCPUs (AMD EPYC).", "Our DFT code, r²SCAN DFPT Γ-point phonons, permittivity and Born charges with their ground state (20 atoms, 72 k-points, further k-points of its own for the field's response): 20 s on 16 vCPUs (AMD EPYC).", "pydefect, finite-size charge corrections, 28 runs: 1 to 3 s each on 4 vCPUs (AMD EPYC), summing to 75 s.", "Its runs, timed or not, include those on the perfect crystal, and the semilocal search for the defect's structures."]}}